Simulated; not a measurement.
{"formula": "LaPdPtSb2", "space_group": "P4/nmm", "property": "Mössbauer parameters", "of": {"nucleus": "121Sb"}, "method": {"name": "r²SCAN", "program": "dft", "known_error": "In our tests its isomer shifts missed 16 measured ones by 0.5 mm/s on average, and its quadrupole couplings missed 83 measured ones of various elements, three of them Sb's, by 10% in the median."}, "notes": ["The parameters are for atoms at rest. Velocities are for the γ ray of 37.13 keV. The coupling is eQVzz, for the ground level's tabulated quadrupole moment Q of −543 mb (Stone, IAEA, INDC(NDS)-0833, 2021). A site's number counts its element's sites in the structure's order.", "The isomer shift is against InSb, from the density at the nucleus by a straight line that is fitted to the measured shifts of 16 sites. In our tests that line put InSb itself at +0.47 mm/s, and not at zero. How well it ranks similar crystals hasn't been tested.", "Spin–orbit coupling is left out, which can move the gradients at and beside Pt and Sb. In our tests it moved some heavy elements' by next to nothing, and Bi's in Bi₂Se₃ by over half."], "structure": {"origin_choice": 2, "cell": {"a": 4.684, "c": 10.493}, "sites": [["La", "2c", 0.25, 0.25, 0.2408], ["Pd", "2a", 0.75, 0.25, 0], ["Pt", "2c", 0.25, 0.25, 0.623], ["Sb", "2b", 0.75, 0.25, 0.5], ["Sb", "2c", 0.25, 0.25, 0.8724]], "relaxed_in": "r²SCAN", "starting_structure": "a guess, made by putting other elements into another crystal's structure, and relaxing or resizing it with learned potentials"}, "values": {"sites": {"Sb1": {"isomer_shift_mm_per_s": -0.19, "quadrupole_coupling_mm_per_s": 5.71, "Vzz_1e21_V_per_m2": -13.0, "asymmetry": 0, "Vzz_axis": "along c"}, "Sb2": {"isomer_shift_mm_per_s": 1.85, "quadrupole_coupling_mm_per_s": -1.6, "Vzz_1e21_V_per_m2": 3.65, "asymmetry": 0, "Vzz_axis": "along c (towards a neighbouring Pt)"}}, "mean_isomer_shift_mm_per_s": 0.83}, "ground_state": {"method": "r²SCAN", "program": "dft", "energy_above_hull_meV_per_atom": 3, "magnetic_order": "none"}, "notes_on_the_results": {"notes": ["By Löwdin's projections, Sb1's valence shell holds 1.66 s and 3.38 p electrons, of which the p orbital along the axis of Vzz holds 1.24 electrons, and the two across it 1.07 each on average; Sb2's valence shell holds 1.54 s and 3.62 p electrons, of which the p orbital along the axis of Vzz holds 1.17 electrons, and the two across it 1.23 each on average. These counts move charge from anions to cations, so they compare only between sites with like neighbours, and to about 0.03 electron. In our tests an imbalance of under 0.2 electron followed the gradient poorly. In a few test crystals an s electron was worth about −19 mm/s of shift, and a p electron +1."]}, "run_times": {"this_property": ["r²SCAN single point with electric field gradients (10 atoms, 1,690 k-points): 20 s on 16 vCPUs (AMD EPYC).", "r²SCAN single point with electric field gradients (10 atoms, 784 k-points): 35 s on 4 vCPUs (AMD EPYC).", "r²SCAN single point (10 atoms, 384 k-points): 22 s on 4 vCPUs (AMD EPYC).", "Together these used 9.1 vCPU-minutes."]}}